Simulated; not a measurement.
{"formula": "Mg4SiS6", "space_group": "Cc", "property": "band gap", "method": {"name": "HSE06, without phonons or spin–orbit coupling, but for the values that name the coupling", "program": "dft", "known_error": "In our tests on 150 semiconductors to which it gave 1 to 4 eV, HSE06 missed the measured gap by 0.3 eV on average, and was up to about 1 eV too narrow in ionic ones."}, "values": {"band_gap_eV": 3.81, "gap_type": "direct", "valence_top_at": "Γ", "conduction_bottom_at": "Γ", "least_direct_gap_eV": 3.81, "band_gap_with_spin_orbit_eV": 3.81}, "structure": {"cell": {"a": 12.115, "b": 6.878, "c": 12.183, "beta": 110.7}, "sites": [["Mg", "4a", 0, 0.0857, 0], ["Mg", "4a", 0.1338, 0.3139, 0.3487], ["Mg", "4a", 0.3211, 0.385, 0.6918], ["Mg", "4a", 0.3477, 0.1105, 0.0028], ["Si", "4a", 0.0698, 0.2233, 0.7528], ["S", "4a", 0.1182, 0.472, 0.6771], ["S", "4a", 0.1373, 0.032, 0.206], ["S", "4a", 0.1434, 0.2693, 0.9368], ["S", "4a", 0.3236, 0.2433, 0.5073], ["S", "4a", 0.3843, 0.2693, 0.1959], ["S", "4a", 0.4514, 0.277, 0.8871]], "relaxed_in": "r²SCAN", "starting_structure": "a calculated one from the Alexandria database"}, "ground_state": {"method": "r²SCAN", "program": "dft", "energy_above_hull_meV_per_atom": 44, "band_gap_eV": 3.32, "magnetic_order": "none"}, "notes_on_the_results": {"notes": ["Spin–orbit coupling doesn't change the gap in r²SCAN on this structure, and so is taken not to change HSE06's."]}, "run_times": {"this_property": ["HSE06 single point with band energies (22 atoms, 15 k-points, bands at 4 k-points): 28 s on 16 vCPUs (AMD EPYC).", "r²SCAN+SOC single point with band energies (22 atoms, 24 k-points, with a search for the band edges over many further k-points): 2.0 min on 16 vCPUs (AMD EPYC).", "Together these used 40 vCPU-minutes.", "Of these, the runs added for a study of the band edges with spin–orbit coupling (methods run: r²SCAN+SOC) used 33 vCPU-minutes.", "A calculation may also rest on runs that weren't added for it."]}}